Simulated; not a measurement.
{"material": "amorphous Si₅₈Al₁₇Ge₁₃Y₁₂ oxide", "family": "silicate glasses and oxynitrides", "design": {"base": "Si", "second": "Y", "second_percent": 12, "third": "Al", "third_percent": 17, "fourth": "Ge", "fourth_percent": 13, "nitrogen": 0}, "nominal_atomic_percent": {"Al": 5.95, "Ge": 4.55, "O": 64.97, "Si": 20.32, "Y": 4.2}, "method": "One cell of this glass, which learned potentials quenched from the melt and DFT then relaxed. One cell's values scatter about the glass's. Springs kept the hot anions from pairing. So fast a quench leaves more disorder than a real glass has, and the composition may really crystallise or unmix. VASP then calculated the cells in r²SCAN+rVV10 at one k-point, without spin. A cell counts as relaxed if no force is over 0.15 eV/Å. A learned potential proposes how the ions follow a strain or a field, and directions in which it slides are pinned. That can leave one cell's modulus a fifth too high. The moduli are Voigt's averages, an upper bound. Neighbours are counted within 1.32 times the cation's usual distance to its three nearest anions, and their means are over the cations. The mean bond length averages each kind of bond's median. The formation energy is from the elements' crystals and molecules, whose runs had their own cutoff and k-meshes, with no correction. The electrons' responses are plain r²SCAN's. The spectrum is of independent electrons on a finer mesh, with the empty bands raised by HSE06's shift. Tauc's line is fitted where α is 30,000 to 200,000 per cm, and no gap is given where it ends well below the cells' lowest transitions. The index is at 633 nm, from ε∞ in a finite field, with that spectrum's dispersion.", "check_against_measurements": {"summary": "Against measurements on dense films and bulk glasses of oxides and oxynitrides, this method's mean error, and its root-mean-square error in a change, were: density 1% low and 5% (45 cases); Young's modulus 18% low and 21% (29 cases); index 1% high and 3% (34 cases); dielectric constant κ 3% low and 37% (76 cases); Tauc gap 13% low and 23% (31 cases, and 1 with no value). Over amorphous materials of all sorts, they were 1% high and 2% for 50 bond lengths, and 1% high and 13% for 53 coordination numbers. No formation energy or thermal conductivity was compared.", "properties": {"density": {"bar": "met", "least_change_taken_as_resolved": "12%"}, "Young's modulus": {"bar": "missed, with an error in a change of 21% (23% among films), against a bar of 11% and 64% for predicting no change", "least_change_taken_as_resolved": "26%"}, "refractive index": {"bar": "missed, with an error in a change of 4.1% among films, against a bar of 3.5% and 19% for predicting no change", "least_change_taken_as_resolved": "7%"}, "dielectric constant κ": {"bar": "missed, with an error in a change of 37% (45% among films), against a bar of 15% and 90% for predicting no change", "least_change_taken_as_resolved": "45%"}, "Tauc gap": {"bar": "missed, with an error in a change of 23%, against a bar of 9% and 39% for predicting no change", "least_change_taken_as_resolved": "26%"}, "mean bond length": {"bar": "missed, with an error in a change of 2.7% among films, against a bar of 2% and 22% for predicting no change", "least_change_taken_as_resolved": "4%"}, "mean coordination number": {"bar": "missed, with an error in a change of 13% (15% among films), against a bar of 10% and 69% for predicting no change", "least_change_taken_as_resolved": "17%"}}}, "atoms_in_the_cell": {"Al": 6, "Ge": 5, "O": 65, "Si": 20, "Y": 4}, "density_g_per_cm3": 2.952, "youngs_modulus_gpa": 78.907, "mean_coordination": 4.4, "mean_bond_length_angstrom": 1.802, "formation_energy_ev_per_atom": -2.911, "static_dielectric_constant": 5.993, "refractive_index": 1.582, "tauc_gap_ev": 5.972, "bulk_modulus_gpa": 55.774, "shear_modulus_gpa": 31.208, "electronic_dielectric_constant": 2.469, "hse06_gap_between_levels_at_gamma_ev": 5.387, "failures": [], "structure_from_the_learned_potential": {"cubic_cell_side_angstrom": 11.221, "positions_angstrom": {"Al": [[7.429, 3.2, 2.559], [10.149, 3.466, 10.348], [6.256, 7.506, 9.844], [0.155, 3.478, 5.387], [4.987, 7.391, 1.058], [1.262, 10.255, 4.52]], "Ge": [[4.038, 10.305, 5.624], [9.61, 2.167, 7.551], [3.468, 11.167, 2.521], [0.433, 11.028, 7.17], [7.683, 7.476, 2.454]], "O": [[5.976, 2.142, 2.559], [1.755, 2.95, 4.913], [6.099, 8.09, 2.213], [10.217, 7.654, 0.065], [10.244, 5.724, 2.017], [9.425, 7.922, 5.231], [6.484, 1.106, 5.519], [4.655, 3.872, 1.004], [7.861, 1.387, 7.774], [7.911, 8.027, 9.851], [9.327, 10.058, 11.13], [9.791, 5.106, 10.704], [0.286, 9.296, 6.902], [1.166, 7.738, 2.062], [2.727, 2.34, 8.264], [2.574, 6.718, 4.049], [1.869, 10.673, 2.895], [5.275, 8.597, 10.914], [5.73, 6.137, 11.079], [10.306, 9.048, 9.089], [6.221, 3.646, 10.1], [4.111, 2.473, 5.911], [5.974, 0.071, 10.695], [9.249, 1.974, 11.066], [5.411, 9.524, 6.341], [3.506, 0.179, 6.899], [2.115, 6.783, 6.732], [4.548, 7.188, 5.804], [3.977, 3.575, 3.531], [4.266, 10.204, 1.308], [1.337, 11.137, 8.732], [7.676, 3.813, 4.108], [7.116, 7.565, 6.334], [10.193, 0.5, 7.938], [9.023, 8.648, 2.671], [10.784, 0.558, 1.373], [6.957, 3.5, 6.601], [1.484, 5.057, 2.283], [11.169, 6.807, 8.046], [0.47, 2.644, 9.811], [0.219, 5.067, 6.064], [1.462, 4.671, 8.365], [3.606, 10.33, 9.929], [10.766, 3.259, 1.297], [2.631, 9.423, 5.224], [5.483, 7.598, 8.316], [1.177, 10.179, 11.053], [8.586, 1.837, 2.417], [0.8, 0.358, 5.605], [7.601, 6.567, 3.917], [10.977, 9.6, 3.92], [0.262, 2.605, 7.204], [9.432, 2.908, 5.917], [8.619, 5.446, 6.008], [3.507, 1.569, 1.886], [1.715, 8.57, 9.013], [9.216, 3.214, 8.859], [8.103, 6.656, 0.995], [3.44, 4.879, 5.704], [5.385, 1.757, 7.954], [7.215, 4.234, 1.216], [3.534, 6.72, 1.596], [4.566, 10.988, 3.976], [10.732, 3.783, 3.778], [8.433, 10.359, 4.526]], "Si": [[11.193, 4.463, 2.428], [4.845, 10.212, 10.992], [9.293, 8.663, 10.323], [5.61, 7.932, 6.754], [3.239, 3.473, 4.968], [2.18, 6.573, 2.467], [8.203, 6.872, 5.393], [0.945, 5.779, 7.26], [0.285, 8.349, 8.234], [9.62, 6.202, 0.612], [4.501, 2.815, 2.225], [5.969, 4.488, 0.207], [2.061, 9.983, 9.715], [1.273, 3.07, 8.44], [9.444, 9.182, 4.21], [3.858, 1.707, 7.294], [8.148, 3.967, 5.596], [3.148, 6.448, 5.52], [9.868, 1.851, 1.425], [6.617, 1.936, 6.85]], "Y": [[7.089, 1.777, 9.88], [11.221, 9.388, 1.614], [10.777, 0.278, 10.291], [6.888, 0.315, 3.703]]}}, "structure_relaxed_by_dft": {"cubic_cell_side_angstrom": 11.177, "positions_angstrom": {"Al": [[7.396, 3.177, 2.537], [10.112, 3.448, 10.339], [6.231, 7.471, 9.8], [0.148, 3.442, 5.367], [4.967, 7.376, 1.051], [1.259, 10.212, 4.496]], "Ge": [[4.024, 10.268, 5.594], [9.566, 2.146, 7.526], [3.442, 11.138, 2.501], [0.45, 10.997, 7.135], [7.645, 7.457, 2.459]], "O": [[5.943, 2.126, 2.525], [1.756, 2.941, 4.894], [6.061, 8.082, 2.22], [10.175, 7.633, 0.071], [10.187, 5.699, 2.026], [9.409, 7.876, 5.222], [6.44, 1.073, 5.486], [4.63, 3.879, 0.993], [7.839, 1.364, 7.735], [7.882, 7.998, 9.788], [9.271, 10.03, 11.105], [9.748, 5.094, 10.659], [0.287, 9.262, 6.861], [1.152, 7.701, 2.051], [2.722, 2.338, 8.242], [2.557, 6.672, 4.038], [1.844, 10.641, 2.873], [5.273, 8.571, 10.873], [5.712, 6.124, 11.032], [10.283, 9.045, 9.069], [6.176, 3.644, 10.023], [4.106, 2.448, 5.887], [5.98, 0.084, 10.675], [9.204, 1.948, 11.031], [5.409, 9.507, 6.314], [3.471, 0.166, 6.879], [2.096, 6.77, 6.71], [4.537, 7.179, 5.764], [3.979, 3.59, 3.52], [4.251, 10.171, 1.3], [1.352, 11.105, 8.696], [7.642, 3.803, 4.079], [7.101, 7.539, 6.335], [10.159, 0.484, 7.916], [8.985, 8.622, 2.672], [10.756, 0.547, 1.379], [6.925, 3.466, 6.57], [1.477, 5.027, 2.266], [11.099, 6.785, 8.016], [0.465, 2.62, 9.787], [0.214, 5.039, 6.027], [1.447, 4.659, 8.338], [3.619, 10.3, 9.873], [10.707, 3.251, 1.267], [2.624, 9.37, 5.188], [5.434, 7.581, 8.287], [1.19, 10.146, 11.013], [8.548, 1.812, 2.421], [0.811, 0.373, 5.565], [7.56, 6.54, 3.919], [10.937, 9.566, 3.903], [0.262, 2.585, 7.18], [9.403, 2.88, 5.881], [8.593, 5.409, 6.0], [3.462, 1.588, 1.868], [1.72, 8.534, 8.973], [9.185, 3.201, 8.839], [8.055, 6.637, 0.994], [3.436, 4.86, 5.716], [5.367, 1.72, 7.933], [7.196, 4.198, 1.182], [3.523, 6.691, 1.586], [4.542, 10.961, 3.952], [10.689, 3.731, 3.752], [8.403, 10.322, 4.536]], "Si": [[11.145, 4.437, 2.413], [4.844, 10.18, 10.947], [9.251, 8.642, 10.284], [5.591, 7.918, 6.73], [3.243, 3.465, 4.956], [2.169, 6.542, 2.458], [8.178, 6.837, 5.391], [0.924, 5.76, 7.23], [0.286, 8.324, 8.197], [9.575, 6.185, 0.615], [4.474, 2.818, 2.209], [5.941, 4.476, 0.182], [2.072, 9.95, 9.673], [1.267, 3.056, 8.421], [9.414, 9.145, 4.213], [3.843, 1.69, 7.275], [8.117, 3.936, 5.568], [3.139, 6.428, 5.508], [9.828, 1.829, 1.429], [6.586, 1.9, 6.816]], "Y": [[7.069, 1.779, 9.84], [11.175, 9.364, 1.606], [10.739, 0.274, 10.245], [6.866, 0.291, 3.669]]}}, "run_times": ["melt and quench on the learned potential PET-MAD-S 1.6 (with VASP's single points, to correct its pressure), 6 runs (97 to 100 atoms): 5,513 to 13,666 s each on 4 vCPUs (AMD EPYC).", "r²SCAN+rVV10 relaxation in VASP, 6 runs (97 to 100 atoms): 513 to 1,332 s each on 16 vCPUs (AMD EPYC, Intel Xeon).", "r²SCAN response to a field in VASP, 4 runs (97 to 100 atoms): 961 to 1,974 s each on 16 vCPUs (AMD EPYC, Intel Xeon).", "r²SCAN+rVV10 force constants in VASP, 4 runs (97 to 100 atoms): 909 to 1,380 s each on 16 vCPUs (AMD EPYC, Intel Xeon).", "r²SCAN+rVV10 elastic constants in VASP, 6 runs (97 to 100 atoms): 1,194 to 2,315 s each on 16 vCPUs (AMD EPYC, Intel Xeon).", "HSE06 levels in VASP, 4 runs (97 to 100 atoms): 211 to 485 s each on 16 vCPUs (AMD EPYC).", "r²SCAN optical spectrum in VASP, 4 runs (97 to 100 atoms): 515 to 748 s each on 16 vCPUs (AMD EPYC, Intel Xeon).", "r²SCAN response to a field in VASP (again, by damped steps, as the Born charges had missed their sum rule) (100 atoms): 3,288 s on 16 vCPUs (AMD EPYC)."]}